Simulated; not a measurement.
{"formula": "Pd12AuB4", "space_group": "Im-3", "property": "optical response and colour of a metal", "method": {"name": "r²SCAN", "program": "dft", "known_error": "In our tests on 21 metals, its reflectance near 633 nm missed the measured one by 4 percentage points in the median, but by 19 to 28 in copper, TiN and AuAl₂, and in an earlier test by 38 in VN."}, "notes": ["The spectrum is that of independent particles, without local fields or spin–orbit coupling. The free electrons' damping isn't calculated, but taken as 0.1 eV. The transitions between bands are smeared by 0.1 eV, and their lifetimes, which would smooth peaks and dips, are left out.", "A reflectance is a flat surface's at normal incidence, and the colour is that of its mirror reflection in daylight. They and ε are means over polarisations. The film is free-standing and has that mean ε, and the sunlight is AM1.5G. The sphere is far smaller than the wavelength, and a value for a range is a mean over photon energy.", "The lowest plasmon is taken as the first energy at which ε₁ rises through zero with an ε₂ under 2, or under 5 if that zero is sharp."], "values": {"unscreened_plasma_energy_of_free_electrons_eV": 3.71, "lowest_plasmon_eV": null, "interband_onset_eV": null, "reflectance_percent": {"450 nm": 46, "550 nm": 57, "633 nm": 58, "650 nm": 57}, "permittivity_at_633_nm": {"ε1": -3.1, "ε2": 22}, "interband_ε2": {"0.5 eV": 61, "0.75 eV": 36, "1 eV": 22, "1.25 eV": 19, "1.5 eV": 25, "2 eV": 21, "3 eV": 11, "5 eV": 8.4}, "plasmonic_quality_−ε1/ε2_at_633_nm": 0.14, "colour_CIELAB": {"L*": 80, "a*": -3, "b*": 10, "C*": 10}, "sunlight_absorbed_by_an_opaque_piece_percent": 42, "daylight_through_a_10_nm_film_percent": 25, "absorption_of_a_small_sphere_in_water_um2_per_um3": {"400 to 700 nm": 19, "700 to 1350 nm": 5.9}, "mean_interband_ε2_from_800_to_2500_nm": 29}, "structure": {"cell": {"a": 7.782}, "sites": [["Pd", "24g", 0, 0.1768, 0.3203], ["Au", "2a", 0, 0, 0], ["B", "8c", 0.25, 0.25, 0.25]], "relaxed_in": "r²SCAN", "starting_structure": "a calculated one from the Alexandria database"}, "ground_state": {"method": "r²SCAN", "program": "dft", "energy_above_hull_meV_per_atom": 69, "magnetic_order": "none"}, "notes_on_the_results": {"notes": ["The mean ε₁ first rises through zero at 1.24 eV, but with an ε₂ of 20 that is too damped to count as a plasmon. The mean ε has no plasmon up to 24 eV.", "Up to 8 eV, the mean ε₂ of the transitions between bands has a local peak of 25 at 1.6 eV. It is already over 1 at 0.3 eV, the lowest energy that is looked at, so no onset is given.", "The absorption of a small sphere of it in water has no strong, clear peak between 0.5 and 5 eV, but rises to 58 μm² per μm³ by 5 eV. The sphere's plasmon needs ε₁ near −3.5 and a small ε₂."]}, "run_times": {"this_property": ["r²SCAN single point with independent-particle optics (17 atoms, 256 k-points, 257 bands, k·p interpolation between the k-points): 2.3 min on 4 vCPUs (AMD EPYC)."]}}